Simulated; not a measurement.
{"formula": "CdSnAs2", "space_group": "I-42d", "property": "vacancy", "of": {"defect": "As vacancy", "charge": 0}, "method": {"name": "r²SCAN+rVV10 supercell, relaxed in a fixed cell", "program": "dft", "known_error": "In 25 pure metals the vacancy's energy was 0.3 eV from the measured one on average and up to 1.1 eV off; no alloy or metallic compound was checked, and of magnetic compounds only two oxides, whose O vacancies were 0.3 and 0.9 eV too high."}, "notes": ["It is in a supercell of 48 atoms that repeats every 11.4 Å.", "Its cell was run without spin, so no moment was looked for.", "In the compound the chemical potential of As is at most its element's, and wherever it is lower, the vacancy costs less by as much.", "The values leave out spin–orbit coupling."], "caution": "The crystal's structure or ground state is in some doubt; see the notes after the results.", "values": {"formation_energy_with_its_atom_put_in_its_element_eV": 1.84, "the_same_with_no_atom_moved_eV": 2.46, "element_as": "grey As (space group R-3m)", "change_of_net_moment_muB": null}, "structure": {"cell": {"a": 6.116, "c": 11.964}, "sites": [["Cd", "4a", 0, 0, 0], ["Sn", "4b", 0, 0, 0.5], ["As", "8d", 0.2541, 0.25, 0.125]], "relaxed_in": "r²SCAN+rVV10", "starting_structure": "a calculated one from the Materials Project"}, "ground_state": {"method": "r²SCAN+rVV10", "program": "dft", "energy_above_hull_meV_per_atom": 0, "magnetic_order": "none"}, "notes_on_the_results": {"notes": ["Relaxing moves the nearest atoms: 2 Sn by 0.42 Å inwards; 2 Cd by 0.33 Å outwards on average.", "A learned potential (PET-OMat) gave DFT its first guess, and found no other low minimum by pushing the atoms around this vacancy. From the undistorted crystal, DFT reached the same energy.", "The remaining notes are on the crystal's structure and ground state.", "The ground state's bands, in r²SCAN+rVV10, touch or overlap only slightly, and that functional can close a real gap."]}, "run_times": {"this_property": ["The learned potential PET-OMat, relaxations of a supercell with a vacancy (47 atoms, 1 defect position): 81 s on 16 vCPUs (AMD EPYC).", "r²SCAN+rVV10 relaxation in a fixed cell, 3 runs (12 k-points): from 66 s (48 atoms, 4 steps) to 89 s (47 atoms, 6 steps) on 16 vCPUs (AMD EPYC), summing to 3.9 min.", "r²SCAN+rVV10 single point, 3 runs: from 37 s (47 atoms, 12 k-points) to 4.2 min (47 atoms, 120 k-points) on 16 vCPUs (AMD EPYC), summing to 5.5 min.", "r²SCAN+rVV10 single point (8 atoms, 72 k-points): 24 s on 4 vCPUs (AMD EPYC).", "Together these used 2.9 vCPU-hours.", "Its runs, timed or not, include those on the perfect crystal, but not any shared ones behind its element's energy."]}}